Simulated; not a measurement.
{"formula": "Mn2ZrS4", "space_group": "P4_122", "property": "electric field gradients and quadrupole couplings", "method": {"name": "r²SCAN", "program": "dft", "known_error": "In our tests on 74 crystals, none a known magnet or with a U, 83 quadrupole couplings lay typically 10% from the measured ones, but small ones can be far off, and in four salts with nearly degenerate d orbitals Fe's Mössbauer splittings were mostly 1.6 to 3 times too large."}, "notes": ["The gradients are for atoms at rest. Vzz is the tensor's principal value of largest size. A coupling is the size of eQVzz/h, for the isotope's tabulated quadrupole moment Q (Stone, IAEA, INDC(NDS)-0833, 2021). A site's number counts its element's sites in the structure's order.", "The gradients are those of the magnetic state, whose order, uneven filling of the orbitals or slight distortion can give a site a gradient or an asymmetry that the structure's symmetry forbids. Where it makes a site's atoms differ, the largest is given. An NQR line leaves out the hyperfine field of that order, which would split it.", "The remaining notes are on the crystal's structure and ground state.", "r²SCAN can choose the wrong magnetic order, or give one to a crystal that really has none."], "caution": "Some of these results are doubtful; see the notes after them.", "values": {"sites": {"Mn1": {"Vzz_1e21_V_per_m2": -0.32, "asymmetry": 0.32, "Vzz_axis": "towards a neighbouring S", "isotope": "55Mn", "quadrupole_coupling_size_MHz": 2.53, "highest_NQR_line_MHz": 0.745}, "Mn2": {"Vzz_1e21_V_per_m2": 1.18, "asymmetry": 0.53, "Vzz_axis": "at 89° to its shortest bond (to S)", "isotope": "55Mn", "quadrupole_coupling_size_MHz": 9.42, "highest_NQR_line_MHz": 2.69}, "Zr": {"Vzz_1e21_V_per_m2": 0.64, "asymmetry": 0.95, "isotope": "91Zr", "quadrupole_coupling_size_MHz": 2.73, "highest_NQR_line_MHz": 0.728}, "S1": {"Vzz_1e21_V_per_m2": 2.38, "asymmetry": 0.84, "isotope": "33S", "quadrupole_coupling_size_MHz": 4.0, "highest_NQR_line_MHz": 2.22}, "S2": {"Vzz_1e21_V_per_m2": 2.27, "asymmetry": 0.39, "isotope": "33S", "quadrupole_coupling_size_MHz": 3.8, "highest_NQR_line_MHz": 1.95}}}, "structure": {"cell": {"a": 7.469, "c": 10.508}, "sites": [["Mn", "4a", 0, 0.2458, 0], ["Mn", "4c", 0.2497, 0.2497, 0.375], ["Zr", "4b", 0.5, 0.2336, 0], ["S", "8d", 0.0104, 0.2484, 0.7558], ["S", "8d", 0.2534, 0.4857, 0.9942]], "relaxed_in": "r²SCAN", "starting_structure": "a calculated one from the Alexandria database"}, "ground_state": {"method": "r²SCAN", "program": "dft", "energy_above_hull_meV_per_atom": 21, "magnetic_order": "ferrimagnetic"}, "notes_on_the_results": {"notes": ["By Löwdin's projections, Mn1's d orbitals hold 5.35 electrons, and dxy + dx²−y² − (dxz + dyz)/2 − dz² is 0.00, with z along the axis of Vzz; Mn2's d orbitals hold 5.36 electrons, and dxy + dx²−y² − (dxz + dyz)/2 − dz² is +0.03, with z along the axis of Vzz. These counts move charge from anions to cations, so they compare only between sites with like neighbours, and to about 0.03 electron. A positive imbalance makes Vzz more positive, but uneven p orbitals, which aren't counted, often outweigh it.", "Where the asymmetry is near 1, Vzz's sign and axis say little.", "The remaining notes are on the crystal's structure and ground state.", "Without a U, the gap in r²SCAN of a compound with moments on an open d shell can be several times too narrow."]}, "run_times": {"this_property": ["r²SCAN single point with electric field gradients (28 atoms, 64 k-points, spin-polarised): 38 s on 16 vCPUs (AMD EPYC).", "r²SCAN single point (28 atoms, 64 k-points, spin-polarised): 64 s on 16 vCPUs (AMD EPYC).", "Together these used 27 vCPU-minutes."]}}